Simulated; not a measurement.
{"property": "core-level binding energies and their shifts (XPS)", "surface": "bare monoclinic ZrO₂(-111)", "species": "SiMe3(NHSiMe3) (hexamethyldisilazane), after a reaction on the surface. It is split into C3H9Si (bonded to the surface's O) and C3H10NSi (bonded to the surface's Zr). Within the adsorbate 1 Si–N bond opened.", "structure_from": "r²SCAN+rVV10 in our DFT code relaxed it, after a search with a learned potential. That search was for the whole adsorbate and met this product on the way, so other products may lie lower, and the barrier to it wasn't calculated. In that functional it lies at -2.11 eV from the clean slab and the free adsorbate.", "series": ["Core levels of the products of the adsorption of trimethylsilyl compounds, Me3SiX, on bare monoclinic ZrO₂(-111), changing the group X", "Core levels of the products of the adsorption of SiMe3(NHSiMe3) on bare oxides, changing the oxide", "Core levels of the products of the adsorption of SiMe3(NHSiMe3) on monoclinic ZrO₂(-111), changing how the surface is ended"], "slab": "The slab was cut from the bulk crystal, with 3 trilayers, of which the lowest is held. Its back is bare and relaxed. Here its cell has 72 O, 36 Zr, 2 Si, 6 C, 19 H and N in all, on 1.33 nm², which makes 0.75 of the added species per nm².", "definition": "A binding energy is the energy that takes one electron out of that atom's core shell, with the other electrons relaxed and the nuclei held, as in the main line of an X-ray photoelectron spectrum (XPS). It counts from the clean face's vacuum level, with the substrate's own lines held where they are on the clean face, as spectra are aligned in practice. A measured spectrum counts from the sample's Fermi level, and so lies several eV lower, so it's the distances between the lines here, the substrate's included, that compare with one. A shift is this line less the other, so that a positive one is a higher binding energy. Its initial-state part is the change in the depth of the shell's Kohn–Sham level without a hole, and its final-state part is the rest, which is negative where the hole is better screened. Satellites, multiplets and vibrations are left out.", "method": "Plane-wave PAW DFT in VASP 6.6.1, in r²SCAN, HSE06 and PBEsol, all on that one structure, with a cutoff of 450 eV, real-space projectors, Gaussian smearing of 0.05 eV, the Γ point, and the Coulomb kernel cut off across the vacuum. The PAW files are O, Zr_sv, Si_GW, C, H and N_GW. Each energy is the difference of two self-consistent total energies, with and without the hole (ΔSCF). The hole is spherical and has no spin, and the rest of the core is frozen. The runs have no spin. The electron leaves the slab. Our own classical correction turns the thin slab, with a hole in every cell, into a thick solid with one hole. It treats the hole as a charge in a layered dielectric (after Komsa and Pasquarello, Phys. Rev. Lett. 110, 095505, 2013), whose permittivity is the slab's own answer to a field in r²SCAN. With a hole the bands' fillings are held, with few or no empty bands, so VASP's warnings of too few bands and of their order are expected. The energy is minimised until a step gains under 3 meV, or for at most 16 steps (twice, if those still gain over 30), in PBEsol from the ground state's orbitals, and then in each other functional from the last one's. That aims at the state which grows out of the ground state, though where the hole pulls an empty level down, electrons can drift into it. Charges are Bader's, from critic2, and count the hole's own. They're only a rough guide to a shift, since a hole makes its atom's basin swell, and the border between two atoms of one element moves easily. So a species' gain of Bader electrons overstates what the hole draws from the slab, most of all where its atom is bonded to the surface. A bond here is a distance within about 0.4 Å of the sum of two covalent radii. For H that is 0.3 Å, so a line's fragment may be named without an H that bridges to the surface.", "scale": "The calculation gives only differences, so each functional is made to match one measured line of each element, which no shift depends on: Si 2p3/2 at 107.1 eV in SiH4 gas (our estimate from the 107.3 eV that Ozaki et al., 2016 give for Si 2p, which we take for the doublet's centre); N 1s at 405.52 eV in NH3 gas (as given by Jana and Herbert, 2023); C 1s at 290.84 eV in CH4 gas (as given by Wang and Chong, 2025); Zr 3d5/2 at 178.8 eV from the Fermi level in zirconium (as given by the X-Ray Data Booklet), with HSE06 made to match r²SCAN on ZrCl4 gas instead; O 1s at 539.9 eV in H2O gas (as given by Ozaki et al., 2016). ", "known_errors": "Our lab check was on OH, water and small molecules on oxides, half of them on TiO₂. r²SCAN missed 14 measured shifts between two lines of one element in one sample by 0.30 eV on average, or 11% of their mean size (HSE06 by 0.31 eV and PBEsol by 0.29 eV), and by 1.1 at most, and had the right sign in 14 of the 14 of 0.2 eV or more. It missed 4 distances between lines of unlike elements by 0.34 eV on average, or 0.16% (HSE06 by 0.26 eV and PBEsol by 0.53 eV), and by 0.5 at most. That met our own marks. It had no case like this one, with such a species on this sort of substrate, so these values' errors may be larger. A transition metal's own line in a compound is less sure: r²SCAN missed 6 measured shifts of Ti, Cr, Fe and Co between gases by 0.45 eV on average, or 18% (HSE06 by 0.30 eV). The scale of Zr is set in a metallic crystal, and carries over to other materials less well. On such scales r²SCAN's binding energies of gases were off from measurements by -0.1 to +0.1 eV for Sn, -1.2 to -0.3 eV for Ti, -1.1 to -0.3 eV for Cr, +0.3 to +0.4 eV for Fe and +0.2 to +0.9 eV for Co (at most 0.3%), and no other element was tested. A distance between such a line and another element's has that error too, and shifts between like compounds should be surer. On the molecules by which we chose the PAW files, r²SCAN's shifts differed on average from those of all-electron PySCF, whose whole core relaxes, by 0.18 eV for Si (7%; 6 molecules; 0.11 eV in the final-state part alone), 0.04 eV for N (1%; 8 molecules; 0.02 eV in the final-state part alone), 0.05 eV for C (1%; 10 molecules; 0.03 eV in the final-state part alone), 0.05 eV for Zr (2%; 4 molecules; 0.05 eV in the final-state part alone) and 0.03 eV for O (2%; 8 molecules; 0.05 eV in the final-state part alone). In tests on a few insulators and semiconductors, a line moved by 0.03 eV on average and 0.16 at most with the holes twice as far apart, at the same coverage (21 holes, in PBEsol); by 0.03 eV on average and 0.10 at most with a thicker slab (9 holes, in PBEsol); by 0.01 eV on average and 0.08 at most with a finer k-mesh (15 holes, in PBEsol); by 0.03 eV on average and 0.13 at most with a cutoff of 600 eV and exact projectors (9 holes, in r²SCAN). Between our thin slabs of one compound, the distance of the substrate's own lines from each other varies by up to about 0.4 eV (0.7 in SrTiO₃). No shift of a surface species from a free molecule was checked against measurements, and such a one also has the error of the face's vacuum level. The lines are for this coverage, and include the field of the species in the other cells. In three PBEsol tests outside metals, a quarter of the coverage moved a line by 0.14 to 0.37 eV, or 14 to 27% of the species' change to the vacuum level. A line also depends on its structure: bonds 0.02 Å shorter moved one molecule's Hf 4f by 0.22 eV.", "substrate": {"about": "Its own lines are of a hole on one atom near the clean slab's middle, which is only 4 Å under its outermost atoms, moved by their initial-state shifts to the mean of that element's atoms there.", "binding_energy_eV": {"Zr 3d5/2": {"r²SCAN": 186.73, "HSE06": 186.76, "PBEsol": 186.43}, "O 1s": {"r²SCAN": 535.15, "HSE06": 535.18, "PBEsol": 535.34}}, "standard_deviation_of_those_atoms'_levels_in_r²SCAN_eV": {"Zr": 0.09, "O": 0.29}, "electronic_permittivity_in_the_slab's_middle_in_r²SCAN": 4.9, "change_of_the_vacuum_level_from_the_clean_face's_in_r²SCAN_eV": -0.5}, "lines": [{"line": "Si 2p3/2", "atom": "Si1", "which_is": "Si in C3H9Si, bonded to 3 C, and to O of the surface", "atoms_like_it_with_itself": 1, "bond_lengths_ang": {"C": [1.86, 1.87, 1.88], "surface O": [1.66]}, "height_over_the_clean_face's_outermost_heavy_atom_ang": 1.8, "binding_energy_eV": {"r²SCAN": 105.84, "HSE06": 105.89, "PBEsol": 105.79}, "shifts": [{"from": "free SiMe3(NHSiMe3)'s Si bonded to N and 3 C", "eV": {"r²SCAN": -0.06, "HSE06": -0.02, "PBEsol": -0.1}, "initial-state_part_in_r²SCAN_eV": 0.94, "final-state_part_in_r²SCAN_eV": -1.0}], "in_r²SCAN": {"bader_charge_without_and_with_the_hole_e": [2.9, 2.26], "species'_gain_of_bader_electrons_with_the_hole": 0.25, "correction_for_the_hole's_images_already_included_eV": 2.66}}, {"line": "N 1s", "atom": "N2", "which_is": "N in C3H10NSi, bonded to H and Si, and to 2 Zr of the surface", "atoms_like_it_with_itself": 1, "bond_lengths_ang": {"H": [1.02], "Si": [1.76], "surface Zr": [2.33, 2.48]}, "height_over_the_clean_face's_outermost_heavy_atom_ang": 0.6, "binding_energy_eV": {"r²SCAN": 401.88, "HSE06": 401.95, "PBEsol": 402.03}, "shifts": [{"from": "free SiMe3(NHSiMe3)'s N bonded to H and 2 Si", "eV": {"r²SCAN": -1.23, "HSE06": -1.16, "PBEsol": -1.16}, "initial-state_part_in_r²SCAN_eV": 0.6, "final-state_part_in_r²SCAN_eV": -1.83}], "in_r²SCAN": {"bader_charge_without_and_with_the_hole_e": [-1.77, -1.47], "species'_gain_of_bader_electrons_with_the_hole": 0.28, "correction_for_the_hole's_images_already_included_eV": 2.49}}, {"line": "C 1s", "atom": "C3", "which_is": "C in C3H10NSi, bonded to 3 H and Si", "atoms_like_it_with_itself": 3, "bond_lengths_ang": {"H": [1.09, 1.09, 1.09], "Si": [1.87]}, "height_over_the_clean_face's_outermost_heavy_atom_ang": 3.6, "binding_energy_eV": {"r²SCAN": 289.11, "HSE06": 289.15, "PBEsol": 289.15}, "shifts": [{"from": "free SiMe3(NHSiMe3)'s C bonded to 3 H and Si", "eV": {"r²SCAN": -0.47, "HSE06": -0.45, "PBEsol": -0.49}, "initial-state_part_in_r²SCAN_eV": 0.49, "final-state_part_in_r²SCAN_eV": -0.96}], "in_r²SCAN": {"bader_charge_without_and_with_the_hole_e": [-0.66, -1.39], "species'_gain_of_bader_electrons_with_the_hole": 0.14, "correction_for_the_hole's_images_already_included_eV": 2.88}}, {"line": "Si 2p3/2", "atom": "Si4", "which_is": "Si in C3H10NSi, bonded to N and 3 C", "atoms_like_it_with_itself": 1, "bond_lengths_ang": {"N": [1.76], "C": [1.87, 1.87, 1.88]}, "height_over_the_clean_face's_outermost_heavy_atom_ang": 2.0, "binding_energy_eV": {"r²SCAN": 105.25, "HSE06": 105.28, "PBEsol": 105.24}, "shifts": [{"from": "free SiMe3(NHSiMe3)'s Si bonded to N and 3 C", "eV": {"r²SCAN": -0.65, "HSE06": -0.63, "PBEsol": -0.64}, "initial-state_part_in_r²SCAN_eV": 0.53, "final-state_part_in_r²SCAN_eV": -1.18}], "in_r²SCAN": {"bader_charge_without_and_with_the_hole_e": [2.85, 2.1], "species'_gain_of_bader_electrons_with_the_hole": 0.18, "correction_for_the_hole's_images_already_included_eV": 2.68}}, {"line": "C 1s", "atom": "C5", "which_is": "C in C3H9Si, bonded to 3 H and Si", "atoms_like_it_with_itself": 3, "bond_lengths_ang": {"H": [1.09, 1.09, 1.09], "Si": [1.87]}, "height_over_the_clean_face's_outermost_heavy_atom_ang": 2.7, "binding_energy_eV": {"r²SCAN": 289.34, "HSE06": 289.39, "PBEsol": 289.36}, "shifts": [{"from": "free SiMe3(NHSiMe3)'s C bonded to 3 H and Si", "eV": {"r²SCAN": -0.25, "HSE06": -0.21, "PBEsol": -0.28}, "initial-state_part_in_r²SCAN_eV": 0.7, "final-state_part_in_r²SCAN_eV": -0.95}], "in_r²SCAN": {"bader_charge_without_and_with_the_hole_e": [-0.73, -1.4], "species'_gain_of_bader_electrons_with_the_hole": 0.11, "range_of_the_like_atoms'_initial-state_shifts_from_this_one_eV": [-0.11, 0.06], "correction_for_the_hole's_images_already_included_eV": 2.77}}, {"line": "Zr 3d5/2", "atom": "Zr6", "which_is": "surface Zr bonded to 6 O, and to N of the species", "atoms_like_it_with_itself": 2, "bond_lengths_ang": {"O": [2.07, 2.15, 2.17, 2.2, 2.21, 2.26], "species N": [2.33]}, "height_over_the_clean_face's_outermost_heavy_atom_ang": -1.3, "binding_energy_eV": {"r²SCAN": 186.68, "HSE06": 186.71, "PBEsol": 186.37}, "shifts": [{"from": "the substrate's own line", "eV": {"r²SCAN": -0.05, "HSE06": -0.06, "PBEsol": -0.06}, "initial-state_part_in_r²SCAN_eV": -0.01, "final-state_part_in_r²SCAN_eV": -0.04}], "in_r²SCAN": {"bader_charge_without_and_with_the_hole_e": [2.62, 2.64], "range_of_the_like_atoms'_initial-state_shifts_from_this_one_eV": [0.0, 0.29], "correction_for_the_hole's_images_already_included_eV": 2.31}}, {"line": "O 1s", "atom": "O7", "which_is": "surface O bonded to 2 Zr, and to Si of the species", "atoms_like_it_with_itself": 1, "bond_lengths_ang": {"Zr": [2.18, 2.24], "species Si": [1.66]}, "height_over_the_clean_face's_outermost_heavy_atom_ang": 0.2, "binding_energy_eV": {"r²SCAN": 535.83, "HSE06": 535.83, "PBEsol": 535.92}, "shifts": [{"from": "the substrate's own line", "eV": {"r²SCAN": 0.68, "HSE06": 0.66, "PBEsol": 0.58}, "initial-state_part_in_r²SCAN_eV": 0.0, "final-state_part_in_r²SCAN_eV": 0.68}], "in_r²SCAN": {"bader_charge_without_and_with_the_hole_e": [-1.51, -0.9], "correction_for_the_hole's_images_already_included_eV": 2.46}}], "agreement_of_the_functionals": {"shifts_whose_sign_they_agree_on": 5, "shifts_whose_sign_they_disagree_on": 0, "other_shifts_within_0.1_eV_of_zero_in_one_or_more": 2, "their_mean_span": "0.05 eV, or 11% of the shifts' mean size"}, "clean_face's_top_atoms'_binding_energies_in_r²SCAN_eV": ["O bonded to 2 Zr, 0.0 Å deep: 534.21", "Zr bonded to 6 O, 1.4 Å deep: 186.75", "O bonded to 3 Zr, 0.4 Å deep: 534.88", "Zr bonded to 7 O, 1.4 Å deep: 186.50", "O bonded to 4 Zr, 2.1 Å deep: 535.05", "O bonded to 3 Zr, 0.9 Å deep: 534.73", "O bonded to 3 Zr, 2.5 Å deep: 534.99"], "structure": {"about": "In Å, with z along the outward normal. The atoms with lines are numbered, and the rest of the species and the slab's nearest atoms follow.", "cell_ang": [[11.97, 0.0, 0.0], [-4.981, 11.115, 0.0], [0.0, 0.0, 24.0]], "atoms": ["Si1 0.00 0.00 0.00", "N2 -4.16 0.29 -1.19", "C3 -3.82 0.09 1.83", "Si4 -4.69 -0.51 0.29", "C5 -0.46 -1.55 0.93", "Zr6 -4.97 -0.85 -3.05", "O7 -0.30 -0.27 -1.61", "C -1.02 1.49 0.51", "H -2.06 1.48 0.17", "H -1.06 1.57 1.60", "H -0.56 2.40 0.12", "C 1.78 0.42 0.37", "H 2.16 1.24 -0.24", "H 2.43 -0.44 0.21", "H 1.86 0.72 1.41", "H -1.49 -1.85 0.73", "H -0.34 -1.44 2.01", "H 0.19 -2.37 0.61", "C -6.52 -0.12 0.50", "C -4.48 -2.37 0.15", "H -6.71 0.95 0.34", "H -6.88 -0.36 1.51", "H -7.12 -0.69 -0.21", "H -5.08 -2.83 -0.64", "H -3.43 -2.65 0.01", "H -4.81 -2.83 1.08", "H -4.32 -0.35 2.70", "H -3.88 1.17 1.93", "H -2.77 -0.20 1.87", "H -4.53 1.23 -1.04", "O -6.93 -1.39 -2.62", "O -3.75 0.69 -3.93", "O -4.62 -2.91 -3.67", "Zr 0.74 -1.19 -3.29", "O -6.23 0.94 -3.20", "O -2.91 -1.44 -2.51", "Zr -2.12 0.60 -2.57", "O -5.41 -0.98 -5.26", "O -3.09 2.56 -2.26", "O -6.72 -4.01 -1.76", "O -8.81 2.39 -2.31", "O 2.56 -1.24 -2.23", "Zr -4.97 2.59 -3.25", "O -1.00 -0.22 -4.15", "O -6.07 3.33 -1.78", "O -0.65 2.24 -2.67", "O -0.45 -2.81 -2.83", "O -3.74 -4.96 -2.21", "O 1.72 0.78 -3.71", "Zr -8.19 0.35 -2.95", "Zr -2.52 -3.41 -2.93", "Zr -5.61 -4.83 -3.20", "Zr -4.28 -2.82 -5.77", "Zr -4.12 0.62 -6.05"]}, "run_times": ["the ground state of a slab in VASP, in PBEsol and then r²SCAN and then HSE06, with its answer to a field (136 atoms): 3,386 s on 16 vCPUs (Intel Xeon).", "a core hole of a slab in VASP, in PBEsol and then r²SCAN and then HSE06, 7 runs (136 atoms): 1,725 to 2,555 s each on 16 vCPUs (AMD EPYC, Intel Xeon)."]}